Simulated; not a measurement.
{"formula": "Ir3Zn2Si", "space_group": "Cmmm", "property": "relaxed structure and formation energy", "method": {"name": "r²SCAN", "program": "our DFT code", "known_error": "On alloys and other crystals with few anions or none in our tests, it missed measured formation enthalpies by 0.05 eV per atom and volumes by 1.5% on average. Its competing phases and elements may have used any of our builds. Put on one zero, their energies agreed within 0.13 meV per atom in nine of ten, but about one magnetic run in fifty ended in another state."}, "notes": ["A learned potential took the relaxation's first steps, and DFT finished it. No distortion of lower symmetry was looked for, except any that an order of spins or orbitals brings, so the crystal may be unstable against one.", "The values with spin–orbit coupling rest on a further run, with no atom moved. All the others leave it out. In our tests on six compounds, our DFT code and VASP differed by 0.01 eV per atom on average in the coupling's effect on the formation energy.", "The hull is built from a list of measured and predicted phases of these elements, in the same method. Most of those were relaxed by a learned potential and then loosely by DFT, which in a few left the potential's cell as it was.", "In our tests the cohesive energies of 22 transition metals missed by 0.4 eV per atom on average, and a compound carries its elements' errors in proportion.", "The states at the Fermi level are averaged over about 0.1 eV.", "A label such as Ir1 counts that element's sites, in the structure's order.", "The formation energy is relative to fcc Ir, hcp Zn and diamond Si.", "Our list of phases has no other structure of this formula, so none was compared."], "values": {"formation_energy_eV_per_atom": -0.459, "energy_above_hull_meV_per_atom": 0, "cohesive_energy_eV_per_atom": 5.29, "band_gap_eV": 0.0, "states_at_fermi_level_per_eV_per_atom": 0.17, "unenhanced_sommerfeld_coefficient_mJ_per_K2_per_mol_of_atoms": 0.4, "density_g_per_cm3": 15.38, "volume_Å3_per_atom": 13.23, "magnetic_order": "none", "formation_energy_with_spin_orbit_eV_per_atom": -0.431, "band_gap_with_spin_orbit_eV": 0.0, "states_at_fermi_level_with_spin_orbit_per_eV_per_atom": 0.18, "dimensions_of_bonding": 3, "is_polar": false, "nearest_neighbours_Å": {"Ir–Si": 2.5, "Ir–Zn": 2.55}, "neighbours": {"Ir1": "2 Si at 2.50 Å, 6 Zn (2 at 2.55 and 4 at 2.61 Å) and 6 Ir (1 at 2.92, 4 at 3.01 and 1 at 3.11 Å)", "Ir2": "3 Si at 2.53 Å, 5 Zn at 2.58 to 2.69 Å and 5 Ir (1 at 2.82, 2 at 2.88 and 2 at 3.01 Å)", "Zn1": "8 Ir (4 at 2.61 and 4 at 2.69 Å) and 6 Zn (4 at 2.96 and 2 at 3.02 Å)", "Zn2": "8 Ir (4 at 2.55 and 4 at 2.58 Å), 4 Si at 2.91 Å and 2 Zn at 3.02 Å", "Zn3": "8 Ir (2 at 2.60, 2 at 2.61 and 4 at 2.64 Å), 4 Zn (2 at 2.96 and 2 at 2.97 Å) and 2 Si at 3.02 Å", "Si": "8 Ir (2 at 2.50 and 6 at 2.53 Å) and 4 Zn (2 at 2.91 and 2 at 3.02 Å)"}, "shortest_distances_of_other_pairs_Å": {"Si–Si": 3.06}, "lowest_mixture_of_other_formulas": [{"formula": "Ir4Zn3Si", "space_group": "I4/mmm", "share_of_atoms": 0.698, "formation_energy_eV_per_atom": -0.401, "structure_is_from": "Alexandria"}, {"formula": "Ir3Si2", "space_group": "P-3m1", "share_of_atoms": 0.198, "formation_energy_eV_per_atom": -0.68, "structure_is_by_analogy": true}, {"formula": "Ir4Zn9", "space_group": "I4/mmm", "share_of_atoms": 0.103, "formation_energy_eV_per_atom": -0.305, "structure_is_from": "our own calculations"}], "energy_above_that_mixture_meV_per_atom": -13}, "structure": {"cell": {"a": 4.189, "b": 12.574, "c": 6.031}, "sites": [["Ir", "4k", 0, 0, 0.2582], ["Ir", "8n", 0, 0.3286, 0.2663], ["Zn", "2b", 0.5, 0, 0], ["Zn", "2c", 0.5, 0, 0.5], ["Zn", "4i", 0, 0.1664, 0], ["Si", "4j", 0, 0.1611, 0.5]], "relaxed_in": "r²SCAN", "before_relaxation": {"source": "a calculated one from the Alexandria database", "space_group": "Cmmm", "cell": {"a": 4.233, "b": 12.683, "c": 6.104}, "sites": [["Ir", "4k", 0, 0, 0.2587], ["Ir", "8n", 0, 0.3282, 0.267], ["Zn", "2b", 0.5, 0, 0], ["Zn", "2c", 0.5, 0, 0.5], ["Zn", "4i", 0, 0.1662, 0], ["Si", "4j", 0, 0.1611, 0.5]]}}, "notes_on_the_results": {"notes": ["The relaxed crystal is itself among the listed phases, one from Alexandria.", "No lower state came from starting with parallel spins."]}, "run_times": {"relaxation_and_ground_state": ["The learned potential PET-MAD, first guess at the structure, which DFT may not use (12 atoms): 12 s on 4 vCPUs (AMD EPYC).", "Our DFT code, r²SCAN single point, 5 runs (12 atoms): from 6 s (192 k-points, light settings) to 31 s (540 k-points) on 4 vCPUs, summing to 92 s.", "Our DFT code, r²SCAN relaxation, 2 runs (12 atoms, 4 steps): 23 s (240 k-points) and 30 s (540 k-points) on 4 vCPUs (Intel Xeon 6975P-C).", "Our DFT code, r²SCAN single point with band energies (12 atoms, 320 k-points, bands at 244 k-points): 20 s on 4 vCPUs (AMD EPYC).", "Our DFT code, r²SCAN single point with density of states (12 atoms, 144 k-points, 1,152-point k-mesh for the density of states): 54 s on 4 vCPUs (AMD EPYC 7R43).", "Our DFT code, r²SCAN+SOC single point with density of states (12 atoms, 144 k-points, 1,152-point k-mesh for the density of states): 7.1 min on 4 vCPUs (AMD EPYC 7R43).", "Together these used 44 vCPU-minutes."]}}